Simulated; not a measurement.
{"formula": "C8H19AlCl2N2", "space_group": "P2_1", "property": "relaxed structure and formation energy", "method": {"name": "r²SCAN+rVV10", "program": "dft", "known_error": "On molecular and organic crystals with hydrogen in our tests, none with a Hubbard U, it put 14 formation energies 0.1 eV per atom below their measured enthalpies, and made volumes 5% too small, on average. Its competing phases and elements may have used any of our builds. Put on one zero, their energies agreed within 0.13 meV per atom in nine of ten, but about one magnetic run in fifty ended in another state."}, "notes": ["A learned potential took the relaxation's first steps, and DFT finished it. No distortion of lower symmetry was looked for, except any that an order of spins or orbitals brings, so the crystal may be unstable against one.", "The hull is built from a list of measured and predicted phases of these elements, in the same method. Most of those were relaxed by a learned potential and then loosely by DFT, which in a few left the potential's cell as it was.", "The formation energy leaves out zero-point energy, which matters with so much hydrogen.", "The cohesive energy is relative to free atoms, and not to free molecules.", "An organic compound can lie far above the hull and still keep, since its bonds change only over high barriers.", "The groups are judged by their atoms' distances, and leave out bonds to metals.", "A label such as N1 counts that element's sites, in the structure's order.", "The formation energy is relative to N₂ molecules, H₂ molecules, fcc Al, graphite and Cl₂ molecules.", "Our list of phases has no other structure of this formula, so none was compared.", "In a crystal of molecules, the gap in r²SCAN+rVV10 was typically 35 to 45% narrower than by G₀W₀ in our tests."], "values": {"formation_energy_eV_per_atom": -0.338, "energy_above_hull_meV_per_atom": 115, "cohesive_energy_eV_per_atom": 4.15, "band_gap_eV": 4.45, "gap_is_direct": false, "least_direct_gap_eV": 4.52, "density_g_per_cm3": 1.34, "volume_Å3_per_atom": 9.33, "magnetic_order": "none", "covalent_groups_of_non_metals_per_formula_unit": {"C8H19N2": 1}, "dimensions_of_bonding": 0, "is_polar": true, "nearest_neighbours_Å": {"H–C": 1.09, "N–C": 1.45, "N–Al": 1.8, "Al–Cl": 2.15}, "neighbours": {"N1": "2 C at 1.45 and 1.47 Å (118° apart) and 1 Al at 1.80 Å", "N2": "3 C (1 at 1.48, 1 at 1.49 and 1 at 1.50 Å) and 1 Al at 1.97 Å", "H1, H2, H3, H4, H5, H6, H7, H8, H9, H10, H11, H12, H13, H14, H15, H16, H17, H18 and H19": "1 C at 1.09 to 1.10 Å", "Al": "2 N at 1.80 and 1.97 Å and 2 Cl at 2.15 Å [AlN₂Cl₂, with angles of 92, 107, 110 and 120°]", "C1 and C5": "2 H at 1.09 to 1.10 Å (106 to 109° apart), 1 N at 1.45 to 1.50 Å and 1 C at 1.52 Å (N–C–C 108 to 110°)", "C2, C3 and C8": "3 H at 1.09 to 1.10 Å and 1 C at 1.53 to 1.54 Å", "C4": "1 N at 1.47 Å and 3 C (2 at 1.53 and 1 at 1.54 Å)", "C6 and C7": "3 H at 1.09 Å and 1 N at 1.48 to 1.49 Å", "Cl1 and Cl2": "1 Al at 2.15 Å"}, "lowest_mixture_of_other_formulas": [{"formula": "CH4", "space_group": "I-43m", "share_of_atoms": 0.547, "formation_energy_eV_per_atom": -0.258, "structure_is_from": "the Materials Project"}, {"formula": "Al(NH3)3Cl3", "space_group": "P-1", "share_of_atoms": 0.167, "formation_energy_eV_per_atom": -0.902, "structure_is_by_analogy": true}, {"formula": "C", "share_of_atoms": 0.141}, {"formula": "Al(NH3)2Cl3", "space_group": "Pnma", "share_of_atoms": 0.125, "formation_energy_eV_per_atom": -1.018, "structure_is_from": "the Materials Project"}, {"formula": "AlN", "space_group": "P6_3mc", "share_of_atoms": 0.021, "formation_energy_eV_per_atom": -1.678, "structure_is_from": "the Materials Project"}], "energy_above_that_mixture_meV_per_atom": 115}, "measured": ["Measured at 100 K: a = 7.146 Å, b = 9.191 Å, c = 10.048 Å and β = 107.92° (Blakeney et al., Dalton transactions, 2018; COD 7047036). The relaxed volume is 4.9% smaller. In the measured cell, the relaxed fractional coordinates put every atom but H within 0.13 Å of its measured place, and every H within 0.27 Å. A measured place of H is often rough, above all where it was found with X-rays, which hardly see H and put it too near the atom that it is bonded to.", "Measured: volume 9.81 Å³/atom (100 K, diffraction)."], "structure": {"cell": {"a": 7.052, "b": 9.007, "c": 9.906, "beta": 108.39}, "sites": [["N", "2a", 0.0734, 0, 0.275], ["N", "2a", 0.2115, 0.3309, 0.9061], ["H", "2a", 0.0824, 0.2409, 0.4613], ["H", "2a", 0.0966, 0.9803, 0.5593], ["H", "2a", 0.15, 0.6626, 0.736], ["H", "2a", 0.1808, 0.4967, 0.6509], ["H", "2a", 0.192, 0.2819, 0.328], ["H", "2a", 0.2134, 0.2547, 0.7044], ["H", "2a", 0.2381, 0.5549, 0.9653], ["H", "2a", 0.2417, 0.1145, 0.8345], ["H", "2a", 0.2481, 0.1802, 0.0747], ["H", "2a", 0.2594, 0.3705, 0.1238], ["H", "2a", 0.2565, 0.8469, 0.5193], ["H", "2a", 0.3447, 0.2589, 0.5068], ["H", "2a", 0.359, 1.0029, 0.6266], ["H", "2a", 0.4236, 0.4923, 0.8914], ["H", "2a", 0.4455, 0.2361, 0.8434], ["H", "2a", 0.4654, 0.2877, 0.084], ["H", "2a", 0.4407, 0.0992, 0.2845], ["H", "2a", 0.4466, 0.9124, 0.3425], ["H", "2a", 0.4427, 0.5532, 0.5344], ["Al", "2a", 0.0825, 0.8439, 0.1642], ["C", "2a", 0.1305, 0.5418, 0.7374], ["C", "2a", 0.2111, 0.2185, 0.4254], ["C", "2a", 0.2361, 0.9654, 0.5346], ["C", "2a", 0.2329, 0.0526, 0.4003], ["C", "2a", 0.2648, 0.4875, 0.8814], ["C", "2a", 0.2831, 0.2272, 0.8161], ["C", "2a", 0.3026, 0.2896, 0.0574], ["C", "2a", 0.431, 0.0282, 0.3713], ["Cl", "2a", 0.1802, 0.8734, 0.9808], ["Cl", "2a", 0.2077, 0.6371, 0.2604]], "relaxed_in": "r²SCAN+rVV10", "before_relaxation": {"source": "a measured one from the Crystallography Open Database", "space_group": "P2_1", "cell": {"a": 7.146, "b": 9.191, "c": 10.048, "beta": 107.92}, "sites": [["N", "2a", 0.0822, 0, 0.2738], ["N", "2a", 0.1952, 0.3352, 0.9047], ["H", "2a", 0.0972, 0.2306, 0.4503], ["H", "2a", 0.1073, 0.9828, 0.5474], ["H", "2a", 0.1292, 0.6495, 0.7343], ["H", "2a", 0.1623, 0.4982, 0.6646], ["H", "2a", 0.2053, 0.2671, 0.3364], ["H", "2a", 0.211, 0.2609, 0.7176], ["H", "2a", 0.2302, 0.5521, 0.9568], ["H", "2a", 0.2314, 0.1344, 0.8307], ["H", "2a", 0.2412, 0.1963, 0.0696], ["H", "2a", 0.2421, 0.3637, 0.1135], ["H", "2a", 0.2484, 0.8619, 0.5148], ["H", "2a", 0.3313, 0.248, 0.4974], ["H", "2a", 0.3409, 0.9992, 0.6104], ["H", "2a", 0.3886, 0.4938, 0.8859], ["H", "2a", 0.4124, 0.2415, 0.8422], ["H", "2a", 0.4279, 0.2963, 0.0782], ["H", "2a", 0.4403, 0.0865, 0.2937], ["H", "2a", 0.4464, 0.9236, 0.3512], ["H", "2a", 0.4591, 0.5535, 0.5435], ["Al", "2a", 0.0933, 0.8476, 0.1651], ["C", "2a", 0.1196, 0.5424, 0.7403], ["C", "2a", 0.2157, 0.2138, 0.4229], ["C", "2a", 0.233, 0.9661, 0.5297], ["C", "2a", 0.2367, 0.051, 0.3989], ["C", "2a", 0.2486, 0.489, 0.882], ["C", "2a", 0.2688, 0.2344, 0.8163], ["C", "2a", 0.2842, 0.2944, 0.0543], ["C", "2a", 0.4337, 0.0264, 0.3727], ["Cl", "2a", 0.1944, 0.8785, 0.9872], ["Cl", "2a", 0.2138, 0.6447, 0.2568]]}}, "notes_on_the_results": {"notes": ["The strongest bonds, judged by their lengths, form separate AlC₈N₂H₁₉Cl₂ groups, and the shortest contact between those is H–H at 2.22 Å. Between atoms other than H it is C–C at 3.58 Å.", "No moments survive from a start with parallel spins.", "The band gap is indirect, from the zone-boundary point k = (0.5, 0, −0.5) to Γ. The least direct gap lies at Γ. Here k is in the reciprocal axes of the conventional cell."]}, "run_times": {"relaxation_and_ground_state": ["The learned potential PET-MAD, first guess at the structure, which DFT may not use (64 atoms): 33 s on 4 vCPUs (Intel Xeon).", "r²SCAN+rVV10 single point (64 atoms, 20 k-points, spin-polarised): 23 s on 16 vCPUs (AMD EPYC).", "r²SCAN+rVV10 relaxation, 2 runs (64 atoms): 17 s (72 k-points, 2 steps) and 37 s (20 k-points, 10 steps) on 16 vCPUs (AMD EPYC).", "r²SCAN+rVV10 single point with band energies, 3 runs (64 atoms, 20 k-points): from 13 s (bands at 10 k-points) to 26 s (bands at 68 k-points) on 16 vCPUs (AMD EPYC), summing to 58 s.", "Together these used 38 vCPU-minutes."]}}